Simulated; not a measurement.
{"formula": "Sr2Pd4Bi3As", "space_group": "P-4m2", "property": "plasma frequency and Fermi velocity", "method": {"name": "r²SCAN", "program": "Our DFT code and BoltzTraP2 26.3.1", "known_error": "In our tests on 28 metals, its plasma frequencies missed the measured ones by 13% in the median and were mostly too high, most of all in the magnets Fe and FeSn, at 1.7 and 2.6 times the measured."}, "notes": ["BoltzTraP2 interpolated the bands from 228 irreducible k-points. The sums over the Fermi surface are at 300 K, without spin–orbit coupling. The plasma frequency is Drude's, unscreened. All electrons are taken to have one mean free path λ, which isn't calculated. Correlations that make electrons heavier are left out."], "structure": {"cell": {"a": 4.775, "c": 10.641}, "sites": [["Sr", "2g", 0, 0.5, 0.2503], ["Pd", "1a", 0, 0, 0], ["Pd", "1b", 0.5, 0.5, 0], ["Pd", "2g", 0, 0.5, 0.6147], ["Bi", "1c", 0.5, 0.5, 0.5], ["Bi", "2g", 0, 0.5, 0.8699], ["As", "1d", 0, 0, 0.5]], "relaxed_in": "r²SCAN", "starting_structure": "a calculated one from the Alexandria database"}, "values": {"plasma_frequency_eV": 3.82, "rms_fermi_velocity_1e5_m_per_s": 5.3, "resistivity_times_mean_free_path_1e-16_ohm_m2": 20.4, "lowest_plasma_frequency_eV": 1.74, "highest_plasma_frequency_eV": 4.51, "resistivity_times_mean_free_path_along_best_axis_1e-16_ohm_m2": 14.9, "resistivity_times_mean_free_path_along_worst_axis_1e-16_ohm_m2": 76.5}, "ground_state": {"method": "r²SCAN", "program": "our DFT code", "energy_above_hull_meV_per_atom": 56, "magnetic_order": "none"}, "repeats": [{"of": "a sum over the Fermi surface", "report": ["Fermi surface at 300 K, on the structure that our DFT code relaxed, by BoltzTraP2 on VASP's bands in r²SCAN without spin–orbit coupling.", "The plasma frequency is 4.51 eV in the ab plane and 1.74 along c, with a root mean square of 3.82. The root-mean-square velocity is 5.29 × 10⁵ m/s. On its own k-mesh and at 300 K, this sum has 0.48 states per eV and atom at the Fermi level.", "With one mean free path for all electrons, the resistivity times that path is 14.9 × 10⁻¹⁶ Ω m² in the ab plane and 76.1 along c, with a harmonic mean of 20.4.", "Each run chooses its own uniform k-mesh, which here has 2,352 points, so part of any difference from another run may be the mesh's."], "run_times": {"this_calculation": ["BoltzTraP2, band interpolation and Boltzmann transport, 3 runs (10 atoms, 5 bands): from 6 s (40 irreducible k-points) to 7 s (228 irreducible k-points) on 4 vCPUs (AMD EPYC), summing to 19 s."]}}], "notes_on_the_results": {"notes": ["The plasma frequency is 4.51 eV in the ab plane and 1.74 along c, with a root mean square of 3.82. On their own k-mesh, these sums have 0.48 states per eV and atom at the Fermi level.", "The resistivity times λ is 14.9 × 10⁻¹⁶ Ω m² in the ab plane and 76.5 along c, with a harmonic mean of 20.4."]}, "run_times": {"this_property": ["Our DFT code, r²SCAN single point with band energies (10 atoms, 192 k-points, bands at 40 k-points): 40 s on 4 vCPUs (AMD EPYC).", "Our DFT code, r²SCAN single point with band energies, 4 runs (10 atoms, 192 k-points): from 18 s (bands at 228 k-points) to 43 s (bands at 320 k-points) on 16 vCPUs (AMD EPYC), summing to 1.9 min.", "BoltzTraP2, band interpolation and Boltzmann transport, 3 runs (10 atoms, 5 bands): from 6 s (40 irreducible k-points) to 6 s (228 irreducible k-points) on 4 vCPUs (AMD EPYC), summing to 18 s.", "Together these used 35 vCPU-minutes."]}}